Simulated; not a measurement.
{"material": "amorphous Sc₀.₆Ta₀.₄O₁.₉ on 4H-SiC", "family": "amorphous insulators on GaN and silicon carbide", "design": {"channel": "4H-SiC", "host": "Sc", "guest": "Ta", "share": 0.4, "nitrogen": 0}, "what": "one periodic stack of amorphous Sc₀.₆Ta₀.₄O₁.₉ and 4H-SiC(0001), with two interfaces", "formula": "Sc19Ta13C120H24O73Si120", "method": "Quenched from the melt with the learned potential PET-MAD, and partly relaxed in r²SCAN with the channel's inner planes held. The barriers use this stack's line-up, HSE06 edges for the channel, and dielectric-dependent PBE0 edges for the vibrating glass. The channel is two mirrored halves, whose backs are capped with hydrogen and face each other across a gap.", "check_against_measurements": {"summary": "Barriers for holes were compared with 18 photoemission values from three groups, mostly of simple oxides on GaN. A change of insulator within one group's values was 0.63 eV off, against 1.03 eV for predicting no change, but among the metal oxides alone it was hardly better than predicting no change. Barriers for electrons failed the same check (1.6 eV off, no better than no change), and oxynitrides, the interface's own dipole and the other properties are unchecked.", "properties": {"barrier for holes": {"bar": "missed, with an error in a change of 0.63 eV, where 0.5 was allowed and predicting no change gives 1.03", "least_change_taken_as_resolved": "0.65 eV"}}, "failed": {"barrier for electrons": "an error in a change of 1.63 eV, against a bar of 0.50 and 1.60 for predicting no change"}}, "known_limit": "Against 12 measured cases on GaN and SiC, ten of this method's conduction edges were within about 0.8 eV, as often high as low. MgO's was about 3 eV too low, and that of an oxide of Al and Ti 1.5 eV too high. So a change in the barrier for electrons between insulators was no better than predicting none.", "caveats": ["By our own rule, a cell is partly crystallised if its cations' strongest Bragg peak is over half a perfect crystal's. Glassy ones have 0.15 to 0.4 of it, and some lie between.", "The hybrid's gaps of these glasses can miss those of real films by about 2 eV either way. Silica's is 9.9 eV against a measured 8.9 (Afanas'ev and Stesmans, 2000), and MgO's barriers on GaN are 2.3 eV for holes and 0.1 for electrons, against a measured 1.2 and 2.8 (Supardan and colleagues, 2019)."], "quench_ps": 13.8, "partly_crystallised": false, "strongest_bragg_peak_of_the_cations": 0.338, "barriers_ev": {"electrons": 0.243, "holes": 2.392}, "r2scan_gap_at_one_k_point_ev": 2.545, "largest_force_left_ev_angstrom": 0.052, "structure_from_learned_potential": {"lattice_angstrom": [[9.228, 5.328, 0.0], [-9.228, 5.328, 0.0], [0.0, 0.0, 43.171]], "sites_fractional": [["Si", 0.9981, 0.4964, 0.635], ["Si", 0.1656, 0.8322, 0.6358], ["Si", 0.9961, 0.9941, 0.6358], ["Si", 0.1645, 0.3325, 0.6353], ["Si", 0.3347, 0.6656, 0.6358], ["Si", 0.3333, 0.1623, 0.6354], ["Si", 0.4987, 0.4939, 0.6347], ["Si", 0.6661, 0.834, 0.6346], ["Si", 0.4969, 0.9955, 0.6361], ["Si", 0.6655, 0.3314, 0.6344], ["Si", 0.8317, 0.6633, 0.6353], ["Si", 0.8347, 0.1651, 0.6347], ["C", 0.1659, 0.6649, 0.6216], ["C", 0.3318, 0.9972, 0.6204], ["C", 0.165, 0.1636, 0.6223], ["C", 0.3329, 0.4972, 0.6206], ["C", 0.4993, 0.8317, 0.6204], ["C", 0.4984, 0.3291, 0.6198], ["C", 0.6644, 0.6644, 0.6212], ["C", 0.8339, 0.9992, 0.6201], ["C", 0.6664, 0.1639, 0.6215], ["C", 0.8325, 0.4974, 0.6204], ["C", 0.9991, 0.8311, 0.6205], ["C", 0.999, 0.3312, 0.62], ["Si", 0.1665, 0.6665, 0.5771], ["Si", 0.3329, 0.9995, 0.5768], ["Si", 0.1663, 0.166, 0.5773], ["Si", 0.3333, 0.4996, 0.5768], ["Si", 0.4997, 0.833, 0.5767], ["Si", 0.4995, 0.3325, 0.5763], ["Si", 0.666, 0.6663, 0.5769], ["Si", 0.8336, 0.0, 0.5765], ["Si", 0.6665, 0.166, 0.577], ["Si", 0.8333, 0.4996, 0.5766], ["Si", 0.0, 0.8332, 0.5768], ["Si", 0.9998, 0.333, 0.5764], ["C", 0.1667, 0.5, 0.562], ["C", 0.3333, 0.8333, 0.562], ["C", 0.1667, 1.0, 0.562], ["C", 0.3333, 0.3333, 0.562], ["C", 0.5, 0.6667, 0.562], ["C", 0.5, 0.1667, 0.562], ["C", 0.6667, 0.5, 0.562], ["C", 0.8333, 0.8333, 0.562], ["C", 0.6667, 1.0, 0.562], ["C", 0.8333, 0.3333, 0.562], ["C", 0.0, 0.6667, 0.562], ["C", 0.0, 0.1667, 0.562], ["Si", 0.1667, 0.5, 0.5181], ["Si", 0.3333, 0.8333, 0.5181], ["Si", 0.1667, 1.0, 0.5181], ["Si", 0.3333, 0.3333, 0.5181], ["Si", 0.5, 0.6667, 0.5181], ["Si", 0.5, 0.1667, 0.5181], ["Si", 0.6667, 0.5, 0.5181], ["Si", 0.8333, 0.8333, 0.5181], ["Si", 0.6667, 1.0, 0.5181], ["Si", 0.8333, 0.3333, 0.5181], ["Si", 0.0, 0.6667, 0.5181], ["Si", 0.0, 0.1667, 0.5181], ["C", 0.1667, 0.6667, 0.5035], ["C", 0.3333, 0.0, 0.5035], ["C", 0.1667, 0.1667, 0.5035], ["C", 0.3333, 0.5, 0.5035], ["C", 0.5, 0.8333, 0.5035], ["C", 0.5, 0.3333, 0.5035], ["C", 0.6667, 0.6667, 0.5035], ["C", 0.8333, 0.0, 0.5035], ["C", 0.6667, 0.1667, 0.5035], ["C", 0.8333, 0.5, 0.5035], ["C", 0.0, 0.8333, 0.5035], ["C", 0.0, 0.3333, 0.5035], ["Si", 0.1667, 0.6667, 0.4598], ["Si", 0.3333, 0.0, 0.4598], ["Si", 0.1667, 0.1667, 0.4598], ["Si", 0.3333, 0.5, 0.4598], ["Si", 0.5, 0.8333, 0.4598], ["Si", 0.5, 0.3333, 0.4598], ["Si", 0.6667, 0.6667, 0.4598], ["Si", 0.8333, 0.0, 0.4598], ["Si", 0.6667, 0.1667, 0.4598], ["Si", 0.8333, 0.5, 0.4598], ["Si", 0.0, 0.8333, 0.4598], ["Si", 0.0, 0.3333, 0.4598], ["C", 1.0, 0.5, 0.4454], ["C", 0.1667, 0.8333, 0.4454], ["C", 0.0, 0.0, 0.4454], ["C", 0.1667, 0.3333, 0.4454], ["C", 0.3333, 0.6667, 0.4454], ["C", 0.3333, 0.1667, 0.4454], ["C", 0.5, 0.5, 0.4454], ["C", 0.6667, 0.8333, 0.4454], ["C", 0.5, 1.0, 0.4454], ["C", 0.6667, 0.3333, 0.4454], ["C", 0.8333, 0.6667, 0.4454], ["C", 0.8333, 0.1667, 0.4454], ["Si", 1.0, 0.5, 0.4015], ["Si", 0.1667, 0.8333, 0.4015], ["Si", 0.0, 0.0, 0.4015], ["Si", 0.1667, 0.3333, 0.4015], ["Si", 0.3333, 0.6667, 0.4015], ["Si", 0.3333, 0.1667, 0.4015], ["Si", 0.5, 0.5, 0.4015], ["Si", 0.6667, 0.8333, 0.4015], ["Si", 0.5, 1.0, 0.4015], ["Si", 0.6667, 0.3333, 0.4015], ["Si", 0.8333, 0.6667, 0.4015], ["Si", 0.8333, 0.1667, 0.4015], ["C", 0.1667, 0.6667, 0.3869], ["C", 0.3333, 0.0, 0.3869], ["C", 0.1667, 0.1667, 0.3869], ["C", 0.3333, 0.5, 0.3869], ["C", 0.5, 0.8333, 0.3869], ["C", 0.5, 0.3333, 0.3869], ["C", 0.6667, 0.6667, 0.3869], ["C", 0.8333, 0.0, 0.3869], ["C", 0.6667, 0.1667, 0.3869], ["C", 0.8333, 0.5, 0.3869], ["C", 0.0, 0.8333, 0.3869], ["C", 0.0, 0.3333, 0.3869], ["H", 0.1667, 0.6667, 0.3621], ["H", 0.3333, 0.0, 0.3621], ["H", 0.1667, 0.1667, 0.3621], ["H", 0.3333, 0.5, 0.3621], ["H", 0.5, 0.8333, 0.3621], ["H", 0.5, 0.3333, 0.3621], ["H", 0.6667, 0.6667, 0.3621], ["H", 0.8333, 0.0, 0.3621], ["H", 0.6667, 0.1667, 0.3621], ["H", 0.8333, 0.5, 0.3621], ["H", 0.0, 0.8333, 0.3621], ["H", 0.0, 0.3333, 0.3621], ["Si", 0.0024, 0.5072, 0.9992], ["Si", 0.1755, 0.8437, 0.9985], ["Si", 0.0048, 0.0075, 0.0], ["Si", 0.1691, 0.343, 0.9988], ["Si", 0.3378, 0.6783, 0.9982], ["Si", 0.3354, 0.178, 0.9984], ["Si", 0.5062, 0.5111, 0.9991], ["Si", 0.67, 0.8407, 0.0027], ["Si", 0.5056, 0.0096, 0.002], ["Si", 0.6712, 0.3414, 0.9988], ["Si", 0.8357, 0.6733, 0.0005], ["Si", 0.8369, 0.1726, 0.9996], ["C", 0.1703, 0.6743, 0.0135], ["C", 0.337, 0.0106, 0.0143], ["C", 0.1694, 0.1756, 0.0141], ["C", 0.3374, 0.5093, 0.0131], ["C", 0.5018, 0.8395, 0.0152], ["C", 0.503, 0.3413, 0.0132], ["C", 0.6701, 0.6726, 0.0154], ["C", 0.8379, 0.0065, 0.0151], ["C", 0.6719, 0.1754, 0.0146], ["C", 0.8369, 0.5071, 0.0144], ["C", 0.0053, 0.8396, 0.0134], ["C", 0.0029, 0.3408, 0.014], ["Si", 0.1673, 0.6679, 0.0577], ["Si", 0.3335, 0.002, 0.0581], ["Si", 0.1672, 0.1685, 0.058], ["Si", 0.3339, 0.5017, 0.0576], ["Si", 0.4996, 0.8336, 0.0587], ["Si", 0.5002, 0.3345, 0.0576], ["Si", 0.667, 0.6669, 0.0587], ["Si", 0.8345, 0.0014, 0.0585], ["Si", 0.6678, 0.1686, 0.0582], ["Si", 0.834, 0.501, 0.0581], ["Si", 0.0012, 0.8342, 0.0578], ["Si", 0.0006, 0.3346, 0.0579], ["C", 0.1667, 0.5, 0.0728], ["C", 0.3333, 0.8333, 0.0728], ["C", 0.1667, 1.0, 0.0728], ["C", 0.3333, 0.3333, 0.0728], ["C", 0.5, 0.6667, 0.0728], ["C", 0.5, 0.1667, 0.0728], ["C", 0.6667, 0.5, 0.0728], ["C", 0.8333, 0.8333, 0.0728], ["C", 0.6667, 1.0, 0.0728], ["C", 0.8333, 0.3333, 0.0728], ["C", 0.0, 0.6667, 0.0728], ["C", 0.0, 0.1667, 0.0728], ["Si", 0.1667, 0.5, 0.1166], ["Si", 0.3333, 0.8333, 0.1166], ["Si", 0.1667, 1.0, 0.1166], ["Si", 0.3333, 0.3333, 0.1166], ["Si", 0.5, 0.6667, 0.1166], ["Si", 0.5, 0.1667, 0.1166], ["Si", 0.6667, 0.5, 0.1166], ["Si", 0.8333, 0.8333, 0.1166], ["Si", 0.6667, 1.0, 0.1166], ["Si", 0.8333, 0.3333, 0.1166], ["Si", 0.0, 0.6667, 0.1166], ["Si", 0.0, 0.1667, 0.1166], ["C", 0.1667, 0.6667, 0.1313], ["C", 0.3333, 0.0, 0.1313], ["C", 0.1667, 0.1667, 0.1313], ["C", 0.3333, 0.5, 0.1313], ["C", 0.5, 0.8333, 0.1313], ["C", 0.5, 0.3333, 0.1313], ["C", 0.6667, 0.6667, 0.1313], ["C", 0.8333, 0.0, 0.1313], ["C", 0.6667, 0.1667, 0.1313], ["C", 0.8333, 0.5, 0.1313], ["C", 0.0, 0.8333, 0.1313], ["C", 0.0, 0.3333, 0.1313], ["Si", 0.1667, 0.6667, 0.175], ["Si", 0.3333, 0.0, 0.175], ["Si", 0.1667, 0.1667, 0.175], ["Si", 0.3333, 0.5, 0.175], ["Si", 0.5, 0.8333, 0.175], ["Si", 0.5, 0.3333, 0.175], ["Si", 0.6667, 0.6667, 0.175], ["Si", 0.8333, 0.0, 0.175], ["Si", 0.6667, 0.1667, 0.175], ["Si", 0.8333, 0.5, 0.175], ["Si", 0.0, 0.8333, 0.175], ["Si", 0.0, 0.3333, 0.175], ["C", 1.0, 0.5, 0.1894], ["C", 0.1667, 0.8333, 0.1894], ["C", 0.0, 0.0, 0.1894], ["C", 0.1667, 0.3333, 0.1894], ["C", 0.3333, 0.6667, 0.1894], ["C", 0.3333, 0.1667, 0.1894], ["C", 0.5, 0.5, 0.1894], ["C", 0.6667, 0.8333, 0.1894], ["C", 0.5, 1.0, 0.1894], ["C", 0.6667, 0.3333, 0.1894], ["C", 0.8333, 0.6667, 0.1894], ["C", 0.8333, 0.1667, 0.1894], ["Si", 1.0, 0.5, 0.2333], ["Si", 0.1667, 0.8333, 0.2333], ["Si", 0.0, 0.0, 0.2333], ["Si", 0.1667, 0.3333, 0.2333], ["Si", 0.3333, 0.6667, 0.2333], ["Si", 0.3333, 0.1667, 0.2333], ["Si", 0.5, 0.5, 0.2333], ["Si", 0.6667, 0.8333, 0.2333], ["Si", 0.5, 1.0, 0.2333], ["Si", 0.6667, 0.3333, 0.2333], ["Si", 0.8333, 0.6667, 0.2333], ["Si", 0.8333, 0.1667, 0.2333], ["C", 0.1667, 0.6667, 0.2479], ["C", 0.3333, 0.0, 0.2479], ["C", 0.1667, 0.1667, 0.2479], ["C", 0.3333, 0.5, 0.2479], ["C", 0.5, 0.8333, 0.2479], ["C", 0.5, 0.3333, 0.2479], ["C", 0.6667, 0.6667, 0.2479], ["C", 0.8333, 0.0, 0.2479], ["C", 0.6667, 0.1667, 0.2479], ["C", 0.8333, 0.5, 0.2479], ["C", 0.0, 0.8333, 0.2479], ["C", 0.0, 0.3333, 0.2479], ["H", 0.1667, 0.6667, 0.2727], ["H", 0.3333, 0.0, 0.2727], ["H", 0.1667, 0.1667, 0.2727], ["H", 0.3333, 0.5, 0.2727], ["H", 0.5, 0.8333, 0.2727], ["H", 0.5, 0.3333, 0.2727], ["H", 0.6667, 0.6667, 0.2727], ["H", 0.8333, 0.0, 0.2727], ["H", 0.6667, 0.1667, 0.2727], ["H", 0.8333, 0.5, 0.2727], ["H", 0.0, 0.8333, 0.2727], ["H", 0.0, 0.3333, 0.2727], ["O", 0.0163, 0.0131, 0.9619], ["O", 0.8255, 0.899, 0.9129], ["Sc", 0.9537, 0.9113, 0.8758], ["O", 0.4925, 0.6318, 0.7359], ["O", 0.0891, 0.8799, 0.8449], ["O", 0.7846, 0.7248, 0.8503], ["Ta", 0.1238, 0.7901, 0.7603], ["O", 0.7435, 0.6025, 0.9069], ["Ta", 0.6944, 0.7228, 0.9335], ["O", 0.4769, 0.6076, 0.8489], ["O", 0.3422, 0.6594, 0.6732], ["O", 0.2703, 0.7326, 0.9022], ["O", 0.6274, 0.4347, 0.7342], ["Ta", 0.9835, 0.3425, 0.7038], ["O", 0.9662, 0.5775, 0.843], ["O", 0.6385, 0.105, 0.7888], ["O", 0.9886, 0.4731, 0.673], ["O", 0.5509, 0.9242, 0.9058], ["O", 0.3201, 0.4451, 0.7787], ["O", 0.2418, 0.4306, 0.9033], ["O", 0.175, 0.3574, 0.9604], ["O", 0.9529, 0.0566, 0.8437], ["O", 0.6827, 0.3553, 0.9615], ["Ta", 0.497, 0.4695, 0.7606], ["Sc", 0.4637, 0.7726, 0.8701], ["O", 0.4865, 0.3038, 0.7849], ["O", 0.141, 0.6135, 0.7869], ["O", 0.6325, 0.437, 0.8438], ["O", 0.1093, 0.1156, 0.9025], ["O", 0.4524, 0.1152, 0.8378], ["Ta", 0.6023, 0.5641, 0.8692], ["O", 0.8371, 0.3173, 0.7294], ["O", 0.8282, 0.4399, 0.7899], ["Sc", 0.1757, 0.0066, 0.932], ["O", 0.9708, 0.7681, 0.7901], ["O", 0.5082, 0.0054, 0.9645], ["O", 0.9898, 0.6598, 0.7337], ["O", 0.9768, 0.9784, 0.6745], ["O", 0.1643, 0.84, 0.674], ["Sc", 0.4567, 0.9439, 0.8109], ["O", 0.835, 0.6614, 0.6723], ["O", 0.3742, 0.0466, 0.9095], ["O", 0.6003, 0.936, 0.841], ["O", 0.0022, 0.5126, 0.9608], ["Ta", 0.9028, 0.37, 0.8745], ["Ta", 0.3379, 0.1575, 0.8098], ["Ta", 0.9964, 0.4394, 0.8071], ["Ta", 0.8239, 0.9859, 0.7018], ["O", 0.8203, 0.2762, 0.8362], ["O", 0.6843, 0.8603, 0.6723], ["O", 0.069, 0.8303, 0.9011], ["O", 0.9978, 0.288, 0.7867], ["O", 0.4725, 0.3759, 0.8947], ["Sc", 0.8017, 0.5955, 0.8144], ["O", 0.4882, 0.4695, 0.6731], ["O", 0.3468, 0.1622, 0.674], ["O", 0.6506, 0.3309, 0.6724], ["O", 0.8282, 0.8409, 0.7277], ["Sc", 0.3533, 0.3726, 0.9328], ["O", 0.8446, 0.1666, 0.9623], ["O", 0.9835, 0.1647, 0.7231], ["O", 0.6691, 0.8324, 0.965], ["O", 0.5433, 0.6678, 0.9048], ["O", 0.7289, 0.3279, 0.8952], ["Sc", 0.5203, 0.2324, 0.8778], ["O", 0.3349, 0.6941, 0.9596], ["Sc", 0.3124, 0.6333, 0.7608], ["O", 0.1621, 0.4545, 0.7289], ["O", 0.1572, 0.938, 0.7323], ["Sc", 0.9953, 0.9533, 0.8081], ["Sc", 0.9378, 0.1093, 0.9315], ["O", 0.8223, 0.6704, 0.962], ["Ta", 0.504, 0.3044, 0.7009], ["O", 0.5151, 0.5278, 0.9604], ["Sc", 0.1433, 0.2667, 0.7572], ["Sc", 0.3392, 0.5021, 0.6965], ["Ta", 0.1227, 0.7421, 0.8677], ["Sc", 0.7787, 0.0771, 0.8195], ["O", 0.6748, 0.9581, 0.7317], ["O", 0.8078, 0.9373, 0.789], ["O", 0.9488, 0.2465, 0.8952], ["Ta", 0.4022, 0.9014, 0.9295], ["O", 0.2868, 0.9672, 0.792], ["O", 0.6573, 0.6317, 0.7811], ["O", 0.1996, 0.8644, 0.9605], ["O", 0.8514, 0.1663, 0.6739], ["O", 0.0881, 0.4199, 0.846], ["Sc", 0.1719, 0.5392, 0.9303], ["Sc", 0.6738, 0.2667, 0.7601], ["O", 0.4936, 0.1545, 0.7262], ["O", 0.2975, 0.7925, 0.8457], ["Sc", 0.3405, 0.9514, 0.7054], ["O", 0.3546, 0.3388, 0.7266], ["O", 0.4835, 0.9862, 0.6732], ["Ta", 0.6622, 0.8164, 0.7603], ["O", 0.0098, 0.5455, 0.8997], ["O", 0.2797, 0.2336, 0.8419], ["O", 0.4967, 0.7932, 0.7825], ["Sc", 0.8263, 0.4993, 0.9339], ["O", 0.1575, 0.1221, 0.7861], ["Sc", 0.9789, 0.7928, 0.7015], ["O", 0.3242, 0.1902, 0.96], ["O", 0.1591, 0.3442, 0.6734], ["O", 0.2976, 0.796, 0.7405], ["Sc", 0.1471, 0.2777, 0.869]]}, "structure_after_r2scan": {"lattice_angstrom": [[9.228, 5.328, 0.0], [-9.228, 5.328, 0.0], [0.0, 0.0, 43.171]], "sites_fractional": [["Si", 0.9958, 0.4927, 0.635], ["Si", 0.1637, 0.8289, 0.6357], ["Si", 0.9939, 0.9907, 0.6357], ["Si", 0.1623, 0.3295, 0.6351], ["Si", 0.3331, 0.6624, 0.6358], ["Si", 0.3308, 0.1594, 0.6349], ["Si", 0.497, 0.4909, 0.6348], ["Si", 0.6641, 0.8312, 0.6341], ["Si", 0.4945, 0.9922, 0.6359], ["Si", 0.6633, 0.3284, 0.6342], ["Si", 0.8299, 0.6602, 0.635], ["Si", 0.8324, 0.1617, 0.6345], ["C", 0.1642, 0.6617, 0.6218], ["C", 0.3298, 0.9945, 0.6203], ["C", 0.1628, 0.161, 0.6222], ["C", 0.3314, 0.4946, 0.6207], ["C", 0.4974, 0.829, 0.6203], ["C", 0.4967, 0.3267, 0.6196], ["C", 0.6627, 0.6618, 0.6212], ["C", 0.8322, 0.9965, 0.6199], ["C", 0.6644, 0.1612, 0.6215], ["C", 0.8307, 0.4944, 0.6204], ["C", 0.9975, 0.8284, 0.6205], ["C", 0.997, 0.3284, 0.6199], ["Si", 0.1662, 0.6659, 0.5772], ["Si", 0.3326, 0.9989, 0.5767], ["Si", 0.1658, 0.1654, 0.5772], ["Si", 0.3331, 0.4992, 0.5768], ["Si", 0.4993, 0.8325, 0.5767], ["Si", 0.4992, 0.3321, 0.5763], ["Si", 0.6656, 0.6657, 0.5769], ["Si", 0.8334, 0.9996, 0.5764], ["Si", 0.6662, 0.1655, 0.577], ["Si", 0.833, 0.499, 0.5766], ["Si", 0.9998, 0.8328, 0.5768], ["Si", 0.9994, 0.3325, 0.5764], ["C", 0.1667, 0.5, 0.562], ["C", 0.3333, 0.8333, 0.562], ["C", 0.1667, 1.0, 0.562], ["C", 0.3333, 0.3333, 0.562], ["C", 0.5, 0.6667, 0.562], ["C", 0.5, 0.1667, 0.562], ["C", 0.6667, 0.5, 0.562], ["C", 0.8333, 0.8333, 0.562], ["C", 0.6667, 1.0, 0.562], ["C", 0.8333, 0.3333, 0.562], ["C", 0.0, 0.6667, 0.562], ["C", 0.0, 0.1667, 0.562], ["Si", 0.1667, 0.5, 0.5181], ["Si", 0.3333, 0.8333, 0.5181], ["Si", 0.1667, 1.0, 0.5181], ["Si", 0.3333, 0.3333, 0.5181], ["Si", 0.5, 0.6667, 0.5181], ["Si", 0.5, 0.1667, 0.5181], ["Si", 0.6667, 0.5, 0.5181], ["Si", 0.8333, 0.8333, 0.5181], ["Si", 0.6667, 1.0, 0.5181], ["Si", 0.8333, 0.3333, 0.5181], ["Si", 0.0, 0.6667, 0.5181], ["Si", 0.0, 0.1667, 0.5181], ["C", 0.1667, 0.6667, 0.5035], ["C", 0.3333, 0.0, 0.5035], ["C", 0.1667, 0.1667, 0.5035], ["C", 0.3333, 0.5, 0.5035], ["C", 0.5, 0.8333, 0.5035], ["C", 0.5, 0.3333, 0.5035], ["C", 0.6667, 0.6667, 0.5035], ["C", 0.8333, 0.0, 0.5035], ["C", 0.6667, 0.1667, 0.5035], ["C", 0.8333, 0.5, 0.5035], ["C", 0.0, 0.8333, 0.5035], ["C", 0.0, 0.3333, 0.5035], ["Si", 0.1667, 0.6667, 0.4598], ["Si", 0.3333, 0.0, 0.4598], ["Si", 0.1667, 0.1667, 0.4598], ["Si", 0.3333, 0.5, 0.4598], ["Si", 0.5, 0.8333, 0.4598], ["Si", 0.5, 0.3333, 0.4598], ["Si", 0.6667, 0.6667, 0.4598], ["Si", 0.8333, 0.0, 0.4598], ["Si", 0.6667, 0.1667, 0.4598], ["Si", 0.8333, 0.5, 0.4598], ["Si", 0.0, 0.8333, 0.4598], ["Si", 0.0, 0.3333, 0.4598], ["C", 1.0, 0.5, 0.4454], ["C", 0.1667, 0.8333, 0.4454], ["C", 0.0, 0.0, 0.4454], ["C", 0.1667, 0.3333, 0.4454], ["C", 0.3333, 0.6667, 0.4454], ["C", 0.3333, 0.1667, 0.4454], ["C", 0.5, 0.5, 0.4454], ["C", 0.6667, 0.8333, 0.4454], ["C", 0.5, 1.0, 0.4454], ["C", 0.6667, 0.3333, 0.4454], ["C", 0.8333, 0.6667, 0.4454], ["C", 0.8333, 0.1667, 0.4454], ["Si", 1.0, 0.5, 0.4015], ["Si", 0.1667, 0.8333, 0.4015], ["Si", 0.0, 0.0, 0.4015], ["Si", 0.1667, 0.3333, 0.4015], ["Si", 0.3333, 0.6667, 0.4015], ["Si", 0.3333, 0.1667, 0.4015], ["Si", 0.5, 0.5, 0.4015], ["Si", 0.6667, 0.8333, 0.4015], ["Si", 0.5, 1.0, 0.4015], ["Si", 0.6667, 0.3333, 0.4015], ["Si", 0.8333, 0.6667, 0.4015], ["Si", 0.8333, 0.1667, 0.4015], ["C", 0.1667, 0.6667, 0.3869], ["C", 0.3333, 0.0, 0.3869], ["C", 0.1667, 0.1667, 0.3869], ["C", 0.3333, 0.5, 0.3869], ["C", 0.5, 0.8333, 0.3869], ["C", 0.5, 0.3333, 0.3869], ["C", 0.6667, 0.6667, 0.3869], ["C", 0.8333, 0.0, 0.3869], ["C", 0.6667, 0.1667, 0.3869], ["C", 0.8333, 0.5, 0.3869], ["C", 0.0, 0.8333, 0.3869], ["C", 0.0, 0.3333, 0.3869], ["H", 0.1667, 0.6667, 0.3621], ["H", 0.3333, 0.0, 0.3621], ["H", 0.1667, 0.1667, 0.3621], ["H", 0.3333, 0.5, 0.3621], ["H", 0.5, 0.8333, 0.3621], ["H", 0.5, 0.3333, 0.3621], ["H", 0.6667, 0.6667, 0.3621], ["H", 0.8333, 0.0, 0.3621], ["H", 0.6667, 0.1667, 0.3621], ["H", 0.8333, 0.5, 0.3621], ["H", 0.0, 0.8333, 0.3621], ["H", 0.0, 0.3333, 0.3621], ["Si", 0.0005, 0.504, 0.9996], ["Si", 0.1729, 0.8395, 0.9989], ["Si", 0.0021, 0.0041, 0.9999], ["Si", 0.1691, 0.3419, 0.9993], ["Si", 0.3358, 0.6746, 0.9988], ["Si", 0.3326, 0.1737, 0.998], ["Si", 0.504, 0.507, 0.0001], ["Si", 0.6693, 0.8379, 0.0021], ["Si", 0.5041, 0.0064, 0.0015], ["Si", 0.669, 0.3373, 0.9989], ["Si", 0.8336, 0.6694, 0.0003], ["Si", 0.8364, 0.1699, 0.9993], ["C", 0.1686, 0.6711, 0.0137], ["C", 0.3358, 0.0076, 0.0139], ["C", 0.1675, 0.1726, 0.0138], ["C", 0.3369, 0.5074, 0.0137], ["C", 0.5014, 0.8372, 0.0148], ["C", 0.5009, 0.3374, 0.0132], ["C", 0.6689, 0.6704, 0.0153], ["C", 0.8362, 0.0037, 0.0149], ["C", 0.6706, 0.172, 0.0142], ["C", 0.8349, 0.5039, 0.0144], ["C", 0.0032, 0.8365, 0.0133], ["C", 0.0017, 0.3381, 0.014], ["Si", 0.1669, 0.6673, 0.0578], ["Si", 0.3334, 0.0017, 0.0579], ["Si", 0.1668, 0.1678, 0.0578], ["Si", 0.3339, 0.5015, 0.0579], ["Si", 0.4997, 0.8333, 0.0585], ["Si", 0.4997, 0.3335, 0.0577], ["Si", 0.6669, 0.6667, 0.0587], ["Si", 0.8341, 0.0008, 0.0584], ["Si", 0.6676, 0.1679, 0.0581], ["Si", 0.8336, 0.5004, 0.0581], ["Si", 0.0006, 0.8335, 0.0578], ["Si", 0.0002, 0.334, 0.0579], ["C", 0.1667, 0.5, 0.0728], ["C", 0.3333, 0.8333, 0.0728], ["C", 0.1667, 1.0, 0.0728], ["C", 0.3333, 0.3333, 0.0728], ["C", 0.5, 0.6667, 0.0728], ["C", 0.5, 0.1667, 0.0728], ["C", 0.6667, 0.5, 0.0728], ["C", 0.8333, 0.8333, 0.0728], ["C", 0.6667, 1.0, 0.0728], ["C", 0.8333, 0.3333, 0.0728], ["C", 0.0, 0.6667, 0.0728], ["C", 0.0, 0.1667, 0.0728], ["Si", 0.1667, 0.5, 0.1166], ["Si", 0.3333, 0.8333, 0.1166], ["Si", 0.1667, 1.0, 0.1166], ["Si", 0.3333, 0.3333, 0.1166], ["Si", 0.5, 0.6667, 0.1166], ["Si", 0.5, 0.1667, 0.1166], ["Si", 0.6667, 0.5, 0.1166], ["Si", 0.8333, 0.8333, 0.1166], ["Si", 0.6667, 1.0, 0.1166], ["Si", 0.8333, 0.3333, 0.1166], ["Si", 0.0, 0.6667, 0.1166], ["Si", 0.0, 0.1667, 0.1166], ["C", 0.1667, 0.6667, 0.1313], ["C", 0.3333, 0.0, 0.1313], ["C", 0.1667, 0.1667, 0.1313], ["C", 0.3333, 0.5, 0.1313], ["C", 0.5, 0.8333, 0.1313], ["C", 0.5, 0.3333, 0.1313], ["C", 0.6667, 0.6667, 0.1313], ["C", 0.8333, 0.0, 0.1313], ["C", 0.6667, 0.1667, 0.1313], ["C", 0.8333, 0.5, 0.1313], ["C", 0.0, 0.8333, 0.1313], ["C", 0.0, 0.3333, 0.1313], ["Si", 0.1667, 0.6667, 0.175], ["Si", 0.3333, 0.0, 0.175], ["Si", 0.1667, 0.1667, 0.175], ["Si", 0.3333, 0.5, 0.175], ["Si", 0.5, 0.8333, 0.175], ["Si", 0.5, 0.3333, 0.175], ["Si", 0.6667, 0.6667, 0.175], ["Si", 0.8333, 0.0, 0.175], ["Si", 0.6667, 0.1667, 0.175], ["Si", 0.8333, 0.5, 0.175], ["Si", 0.0, 0.8333, 0.175], ["Si", 0.0, 0.3333, 0.175], ["C", 1.0, 0.5, 0.1894], ["C", 0.1667, 0.8333, 0.1894], ["C", 0.0, 0.0, 0.1894], ["C", 0.1667, 0.3333, 0.1894], ["C", 0.3333, 0.6667, 0.1894], ["C", 0.3333, 0.1667, 0.1894], ["C", 0.5, 0.5, 0.1894], ["C", 0.6667, 0.8333, 0.1894], ["C", 0.5, 1.0, 0.1894], ["C", 0.6667, 0.3333, 0.1894], ["C", 0.8333, 0.6667, 0.1894], ["C", 0.8333, 0.1667, 0.1894], ["Si", 1.0, 0.5, 0.2333], ["Si", 0.1667, 0.8333, 0.2333], ["Si", 0.0, 0.0, 0.2333], ["Si", 0.1667, 0.3333, 0.2333], ["Si", 0.3333, 0.6667, 0.2333], ["Si", 0.3333, 0.1667, 0.2333], ["Si", 0.5, 0.5, 0.2333], ["Si", 0.6667, 0.8333, 0.2333], ["Si", 0.5, 1.0, 0.2333], ["Si", 0.6667, 0.3333, 0.2333], ["Si", 0.8333, 0.6667, 0.2333], ["Si", 0.8333, 0.1667, 0.2333], ["C", 0.1667, 0.6667, 0.2479], ["C", 0.3333, 0.0, 0.2479], ["C", 0.1667, 0.1667, 0.2479], ["C", 0.3333, 0.5, 0.2479], ["C", 0.5, 0.8333, 0.2479], ["C", 0.5, 0.3333, 0.2479], ["C", 0.6667, 0.6667, 0.2479], ["C", 0.8333, 0.0, 0.2479], ["C", 0.6667, 0.1667, 0.2479], ["C", 0.8333, 0.5, 0.2479], ["C", 0.0, 0.8333, 0.2479], ["C", 0.0, 0.3333, 0.2479], ["H", 0.1667, 0.6667, 0.2727], ["H", 0.3333, 0.0, 0.2727], ["H", 0.1667, 0.1667, 0.2727], ["H", 0.3333, 0.5, 0.2727], ["H", 0.5, 0.8333, 0.2727], ["H", 0.5, 0.3333, 0.2727], ["H", 0.6667, 0.6667, 0.2727], ["H", 0.8333, 0.0, 0.2727], ["H", 0.6667, 0.1667, 0.2727], ["H", 0.8333, 0.5, 0.2727], ["H", 0.0, 0.8333, 0.2727], ["H", 0.0, 0.3333, 0.2727], ["O", 0.0072, 0.0031, 0.9616], ["O", 0.8028, 0.869, 0.911], ["Sc", 0.9402, 0.8882, 0.8757], ["O", 0.4858, 0.6181, 0.7363], ["O", 0.0765, 0.8582, 0.8451], ["O", 0.772, 0.7022, 0.8508], ["Ta", 0.1137, 0.7704, 0.7603], ["O", 0.7271, 0.5797, 0.9073], ["Ta", 0.6763, 0.698, 0.9342], ["O", 0.4672, 0.5907, 0.8493], ["O", 0.3403, 0.6549, 0.6733], ["O", 0.2564, 0.7133, 0.903], ["O", 0.6203, 0.4187, 0.7346], ["Ta", 0.9787, 0.3339, 0.7035], ["O", 0.9537, 0.5582, 0.8434], ["O", 0.6272, 0.0858, 0.7889], ["O", 0.9846, 0.4669, 0.6732], ["O", 0.5364, 0.9031, 0.9064], ["O", 0.312, 0.4289, 0.7787], ["O", 0.2228, 0.4049, 0.9031], ["O", 0.1825, 0.3646, 0.9613], ["O", 0.94, 0.0358, 0.8434], ["O", 0.6778, 0.3466, 0.9615], ["Ta", 0.4898, 0.4525, 0.7609], ["Sc", 0.4478, 0.7505, 0.8708], ["O", 0.4751, 0.2863, 0.7851], ["O", 0.1293, 0.5945, 0.7872], ["O", 0.6171, 0.4194, 0.8423], ["O", 0.084, 0.0861, 0.9022], ["O", 0.4432, 0.097, 0.8382], ["Ta", 0.5896, 0.5412, 0.8692], ["O", 0.8308, 0.304, 0.7292], ["O", 0.817, 0.4202, 0.7901], ["Sc", 0.1631, 0.992, 0.9323], ["O", 0.9615, 0.7508, 0.7899], ["O", 0.5032, 0.9986, 0.9639], ["O", 0.9804, 0.6444, 0.733], ["O", 0.9726, 0.9713, 0.6743], ["O", 0.161, 0.8338, 0.674], ["Sc", 0.4462, 0.9263, 0.8112], ["O", 0.8315, 0.6558, 0.6721], ["O", 0.3576, 0.0249, 0.9096], ["O", 0.5863, 0.9151, 0.8417], ["O", 0.9986, 0.5072, 0.9612], ["Ta", 0.8845, 0.3438, 0.8749], ["Ta", 0.3275, 0.1388, 0.8103], ["Ta", 0.9848, 0.4188, 0.8076], ["Ta", 0.8185, 0.9761, 0.7017], ["O", 0.8085, 0.2561, 0.8357], ["O", 0.6793, 0.8546, 0.672], ["O", 0.0533, 0.8063, 0.9016], ["O", 0.9919, 0.2741, 0.7859], ["O", 0.4584, 0.3531, 0.8947], ["Sc", 0.7905, 0.5764, 0.8144], ["O", 0.4843, 0.464, 0.6732], ["O", 0.3407, 0.1576, 0.6735], ["O", 0.6467, 0.3248, 0.6724], ["O", 0.8231, 0.8304, 0.727], ["Sc", 0.3479, 0.3656, 0.9329], ["O", 0.8446, 0.163, 0.9619], ["O", 0.9781, 0.1546, 0.7226], ["O", 0.6726, 0.8302, 0.9641], ["O", 0.5209, 0.6381, 0.9063], ["O", 0.7111, 0.3046, 0.8948], ["Sc", 0.4987, 0.2013, 0.8799], ["O", 0.331, 0.6882, 0.9598], ["Sc", 0.3021, 0.6141, 0.7619], ["O", 0.1567, 0.4434, 0.7289], ["O", 0.1512, 0.9215, 0.7328], ["Sc", 0.9854, 0.9364, 0.8077], ["Sc", 0.9044, 0.0724, 0.9309], ["O", 0.8167, 0.6599, 0.9617], ["Ta", 0.4977, 0.2925, 0.7004], ["O", 0.5115, 0.5206, 0.9613], ["Sc", 0.1368, 0.2514, 0.7568], ["Sc", 0.3361, 0.4968, 0.6966], ["Ta", 0.1089, 0.7208, 0.8681], ["Sc", 0.7651, 0.0547, 0.8202], ["O", 0.6678, 0.9449, 0.7318], ["O", 0.7976, 0.9196, 0.789], ["O", 0.9231, 0.2131, 0.8944], ["Ta", 0.3896, 0.8819, 0.9309], ["O", 0.2761, 0.9488, 0.7926], ["O", 0.6493, 0.6163, 0.781], ["O", 0.1936, 0.8551, 0.9607], ["O", 0.8479, 0.1598, 0.6737], ["O", 0.0728, 0.3958, 0.8463], ["Sc", 0.1617, 0.5213, 0.9311], ["Sc", 0.6658, 0.2493, 0.76], ["O", 0.4859, 0.1406, 0.7254], ["O", 0.2841, 0.771, 0.8461], ["Sc", 0.3358, 0.9338, 0.7055], ["O", 0.35, 0.3288, 0.7262], ["O", 0.4791, 0.9801, 0.673], ["Ta", 0.6519, 0.8002, 0.76], ["O", 0.9961, 0.5189, 0.8998], ["O", 0.2621, 0.2054, 0.8429], ["O", 0.4884, 0.7775, 0.7826], ["Sc", 0.8217, 0.4883, 0.9342], ["O", 0.1487, 0.1065, 0.7859], ["Sc", 0.9744, 0.7832, 0.7014], ["O", 0.317, 0.182, 0.9595], ["O", 0.1557, 0.3397, 0.6733], ["O", 0.2879, 0.7762, 0.7407], ["Sc", 0.1272, 0.2502, 0.8692]]}, "definitions": "The barrier for holes is the channel's valence edge less the insulator's, and that for electrons is the insulator's conduction edge less the channel's. By our own rule, the glass's valence edge passes over one filled level for every 20 anions, which in oxides usually puts it 0.2 to 0.7 eV under the highest, and with nitrogen can put it further. Its conduction edge passes over up to as many empty levels that are spread over fewer than ten atoms.", "run_times": ["r²SCAN and HSE06 on the channel's crystal (8 atoms): 8 s on 16 vCPUs (Intel Xeon).", "melt, quench and vibrations of the glass with PET-MAD, 6 runs (104 atoms): 848 to 2,731 s each on 4 vCPUs (AMD EPYC, Intel Xeon).", "r²SCAN relaxation of the glass in the DFT code, 6 runs (104 atoms): 116 to 658 s each on 16 vCPUs (AMD EPYC, Intel Xeon).", "levels of the glass in the DFT code, once with HSE06 and twice with dielectric-dependent PBE0, 6 runs (104 atoms): 251 to 586 s each on 16 vCPUs (AMD EPYC, Intel Xeon).", "melt and quench of the insulator on the channel with PET-MAD, 10 runs (273 atoms): 531 to 1,534 s each on 16 vCPUs (AMD EPYC, Intel Xeon).", "r²SCAN relaxation of the stack in the DFT code, 10 runs (369 atoms): 210 to 668 s each on 16 vCPUs (Intel Xeon)."]}